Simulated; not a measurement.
{"film": "amorphous In–Ga–Zn oxide (In:Ga:Zn = 10:1:1)", "defect": "one H in an oxygen vacancy", "method": "Plane-wave PAW DFT in VASP 6.6.1, with the potentials In_d, Ga_d_GW, Zn, O and H, at 450 eV, in a periodic amorphous cell of about 72 metal atoms, made self-consistent at the one k-point (¼, ¼, ¼). Each run begins with a rough one in PBEsol, which in a charged cell gives a BRMIX warning, as it starts from neutral atoms. Every run is a single point at a structure that r²SCAN relaxed in our DFT code, in a cell that a learned potential had quenched. A defect's structure is a minimum from a search about one site. It needn't be the lowest there, nor its charge the stable one. The cell has one defect for about 100 O, and a uniform background cancels any charge. Its O are matched to the perfect film's by the least movement, which also names any vacant site, and a distance from the defect is from the nearest of that site and its H. r²SCAN and LAK are meta-GGAs, and HSE06 is a screened hybrid. A quadrupole coupling, as NMR sees it, is C_Q = eQV_zz/h, where V_zz is the largest principal value in size of the electric field gradient at the nucleus, with the atoms at rest and no spin. η is that tensor's asymmetry, from 0 to 1, and near 1 the sign of C_Q means little. Q is 2.85783 for ²H, −25.58 for ¹⁷O, 772 for ¹¹⁵In, 107 for ⁷¹Ga and 122 for ⁶⁷Zn, in mb (Pyykkö, Mol. Phys. 116, 1328, 2018), the last good to 8%. The cores are frozen, so their polarisation is left out. The atoms described are any H, any hydroxyl's O, the nearest metal to any H on metal and, where electrons are trapped, the nearby metal or pair of metals whose spheres gain most s electrons in r²SCAN. Beside an H, those must also match the metals that hold the electrons in our DFT code. If that leaves no O or no metal, the most changed one is added, which is that within 4 Å whose 1s level the defect moves most, up or down. In, Ga and Zn count as bonded to O within 2.65, 2.35 and 2.5 Å, and to H within 2.45, 2.2 and 2.25, and H to O within 1.3.", "film's_making": "The film is modelled by 7 cubic, periodic and stoichiometric cells of 177 atoms, with no surface and no hydrogen of their own. A learned potential cooled each from a melt, at 30 K/ps from 1,900 to 700 K, at no pressure. Most compositions were cooled more slowly, but those like this one then tend to crystallise. 1 more of this film's cells was dropped for beginning to crystallise. r²SCAN relaxed the cells to zero pressure, though a cube keeps a shear stress of about 1 GPa, and aged them: it put a vacancy (neutral, and +2) or a proton at each O, or a hydride beside each metal atom, relaxed, undid that and relaxed again, and kept any form that was over 0.04 eV lower with no O–O or metal–metal bond. A wider search can still find lower ones. A sputtered or ALD film isn't made so, and its structure may differ.", "known_errors": "Against PySCF's r²SCAN with all electrons in 11 small molecules, the gradients at In, Ga and Zn were on average 10 to 12% too small with the usual potentials, and 2 to 4% with semicore ones, which free the next s and p shells. With either they were about 4% too small at O, and 3% too large at H. In four cells of amorphous InGaZnO₄, semicore potentials raised In's by 10%, Ga's by 9% and Zn's by 4%. No value here is corrected for that. In five defects' cells with the usual potentials, a cutoff of 600 eV or four k-points moved an element's in r²SCAN by under 1% on average. No larger cell was tried, and no second code has repeated a film.", "lab_check": "Against seven measured couplings of Zn, Ga and O in crystalline oxides and hydroxides, r²SCAN's median miss was 20%, which misses our bar of 15%, LAK's 20% and HSE06's 18%. r²SCAN's were 20 to 26% too small at three Ga, 43% at the one Zn, and up to 17% too large at three O. With semicore potentials, which we tried afterwards, its median miss was 18%. We found none at In or H, or in a film.", "series": "Quadrupole couplings: single H atoms in oxygen vacancies in amorphous In–Ga–Zn oxide (In:Ga:Zn = 10:1:1)", "cell": {"name": "cell 1, site 130, from a later search", "atoms_with_no_defect": "In60 Ga6 Zn6 O105", "side_Å": 13.34, "film's_density_g/cm³": 6.57}, "charge": "−1", "hydrogen_is": "H on metal", "metals_about_the_vacant_site_in_the_perfect_film": "In3", "atoms_within_4_Å_of_the_defect_or_described_below,_by_their_numbers_in_this_cell,_xyz_in_Å": "the vacant site: 1.60 0.51 -1.94; H 176: 0.00 0.00 0.00; In 16: -1.00 0.04 1.52; In 50: 3.46 0.29 -2.24; In 3: 0.89 -1.39 -1.11; In 48: 1.29 2.80 -2.02; O 93: 1.53 -1.92 0.83; O 153: -0.82 -0.81 -2.40; O 165: 3.18 2.55 -2.87; O 91: -2.68 0.79 0.00; O 118: 1.43 -0.46 -4.66; O 86: -1.00 2.22 1.56; In 14: -0.36 0.40 -4.13; O 123: -0.70 2.64 -1.42; O 130: -1.30 -2.08 1.87; Zn 69: 2.19 -2.01 -3.77; O 84: 0.23 2.50 -4.02; O 116: 2.13 1.53 1.87; O 167: 4.12 -0.98 -0.50; Ga 64: -1.94 2.64 0.01; O 112: 0.14 -0.05 3.32; In 22: -2.82 -0.16 -1.90; O 96: -0.37 -3.24 -1.02; Zn 67: 3.12 -0.99 1.15; O 107: 2.20 -2.96 -2.08; O 82: 4.11 -1.49 -3.46; O 101: 2.12 3.50 -0.07; In 33: 0.79 3.18 1.61; O 133: 4.65 1.83 -0.41; In 13: 0.13 -3.49 1.27; O 135: -2.87 0.04 2.68", "about_this_form": ["In r²SCAN this form's highest filled level lies over the conduction edge or within 0.3 eV of it, so in a larger cell the band may take its electrons.", "Its H is bonded as at charge +1, and metals nearby trap the two further electrons. Except in Ga-rich films with no In, such forms nearly always lie over their site's form at +1 in HSE06, even with the Fermi level at the conduction edge."], "nuclei": [{"nucleus": "²H of atom 176", "is": "an H on metal", "neighbours_(and_how_many_O_each_metal_has)": "In at 1.82 Å (5 O), In at 1.99 Å (4 O); nearest O at 2.60 and 2.66 Å", "C_Q_MHz": {"r²SCAN": 0.061, "LAK": 0.064, "HSE06": 0.063}, "η": {"r²SCAN": 0.23, "LAK": 0.23, "HSE06": 0.23}}, {"nucleus": "¹⁷O of atom 93", "is": "the most changed O within 4 Å", "neighbours_(and_how_many_O_each_metal_has)": "Zn at 1.86 Å (3 O), In at 2.12 Å (4 O), In at 2.15 Å (6 O)", "from_the_defect_Å": 2.6, "in_the_perfect_film": "Zn at 2.00 Å (4 O), In at 2.07 Å (5 O), In at 2.31 Å (6 O), In at 2.49 Å (6 O)", "moved_from_there_Å": 0.98, "in_the_perfect_film_in_r²SCAN": {"C_Q_MHz": 1.76, "η": 0.51}, "C_Q_MHz": {"r²SCAN": 5.52, "LAK": 5.1, "HSE06": 5.71}, "η": {"r²SCAN": 0.25, "LAK": 0.27, "HSE06": 0.25}}, {"nucleus": "¹¹⁵In of atom 16", "is": "the nearest metal to an H on metal", "neighbours": "O at 2.12, 2.17, 2.18, 2.21 and 2.39 Å; H at 1.82 Å; nearest metal Ga at 3.15 Å", "from_the_defect_Å": 1.82, "in_the_perfect_film": "O at 2.11, 2.14, 2.14, 2.25, 2.31 and 2.32 Å; nearest metal Ga at 3.20 Å", "moved_from_there_Å": 0.12, "in_the_perfect_film_in_r²SCAN": {"C_Q_MHz": 178, "η": 0.8}, "C_Q_MHz": {"r²SCAN": -174, "LAK": -173, "HSE06": -180}, "η": {"r²SCAN": 0.86, "LAK": 0.86, "HSE06": 0.89}}, {"nucleus": "¹¹⁵In of atom 50", "is": "a metal with a share of the trapped electrons", "neighbours": "O at 2.25, 2.26, 2.26 and 2.36 Å; nearest metal Zn at 3.04 Å", "from_the_defect_Å": 1.9, "in_the_perfect_film": "O at 2.09, 2.16, 2.16, 2.21 and 2.22 Å; nearest metal In at 3.07 Å", "moved_from_there_Å": 0.25, "s_electrons_gained_in_r²SCAN": 0.15, "in_the_perfect_film_in_r²SCAN": {"C_Q_MHz": 253, "η": 0.93}, "C_Q_MHz": {"r²SCAN": -198, "LAK": -212, "HSE06": -212}, "η": {"r²SCAN": 0.83, "LAK": 0.76, "HSE06": 0.8}}], "other_atoms_within_4_Å": {"columns": "the atom (and its neighbours), its distance from the defect in Å, C_Q in MHz in the perfect film in r²SCAN, the same here in r²SCAN, LAK and HSE06, and η here in r²SCAN", "rows": ["In 3 (4 O and 1 H, was 5 O) 1.99 115 130 117 132 0.88", "In 48 (5 O, was 6 O) 2.32 219 -207 -205 -221 0.46", "O 153 (In4) 2.66 3.31 3.85 3.62 4.01 0.35", "O 165 (In3Ga) 2.75 2.31 3.11 2.84 3.30 0.69", "O 91 (In3Ga) 2.79 -1.54 2.46 2.33 2.56 0.83", "O 118 (In2Zn) 2.89 4.87 4.85 4.47 5.08 0.45", "O 86 (In2Ga) 2.89 4.17 3.70 3.44 3.93 0.69", "In 14 (5 O) 2.94 -181 -183 -181 -194 0.86", "O 123 (In2Ga, was In2GaZn) 3.08 3.48 4.14 3.89 4.36 0.82", "O 130 (In3) 3.09 1.99 2.24 2.09 2.39 0.50", "Zn 69 (4 O) 3.17 17.9 -17.9 -18.2 -19.0 0.72", "O 84 (In3Ga, was In2Ga) 3.19 -4.61 -4.58 -4.37 -4.70 0.86", "O 116 (In3, was In3Zn) 3.22 2.15 2.75 2.45 3.01 0.65", "O 167 (In3Zn) 3.26 -2.18 -2.05 -2.02 -2.10 0.22", "Ga 64 (5 O) 3.27 -22.0 -21.2 -21.3 -22.0 0.67", "O 112 (In3Zn) 3.32 1.76 1.66 1.46 1.85 0.50", "In 22 (5 O) 3.40 193 178 178 188 0.47", "O 96 (In4) 3.42 2.26 2.70 2.51 2.83 0.84", "Zn 67 (3 O, was 4 O) 3.47 24.4 49.9 51.1 50.7 0.25", "O 107 (In3Zn) 3.52 -2.62 -2.57 -2.44 -2.62 0.69", "O 82 (In3Zn) 3.56 3.09 3.49 3.34 3.63 0.23", "O 101 (In4) 3.57 1.17 1.23 1.20 1.27 0.24", "In 33 (5 O) 3.65 190 -144 -143 -154 0.51", "O 133 (In3) 3.65 3.79 3.54 3.25 3.78 0.19", "In 13 (6 O) 3.72 -349 243 241 255 0.83", "O 135 (In3Ga) 3.93 1.74 1.61 1.62 1.58 0.77"]}, "run_times": ["r²SCAN ground state, with core levels and field gradients, in VASP, 2 runs (177 atoms): 612 to 693 s each on 16 vCPUs (AMD EPYC).", "LAK ground state, with core levels and field gradients, in VASP (177 atoms): 894 s on 16 vCPUs (AMD EPYC).", "HSE06 ground state, with core levels and field gradients, in VASP (177 atoms): 2,878 s on 16 vCPUs (Intel Xeon)."]}